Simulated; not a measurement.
{"formula": "RuP", "space_group": "Pnma", "property": "surface energy and work function", "of": {"face": "(0 0 1)", "termination": "P, with Ru at 0.86 Å beneath it as cut"}, "method": {"name": "r²SCAN on a slab", "program": "dft", "known_error": "In our r²SCAN tests on four faces of Fe and Ni, work functions were 0.25 to 1.0 eV too low, and Fe's mean surface energy matched measurement; other magnets' are untested."}, "notes": ["The slab was started in the crystal's magnetic order, and no other was tried at the face.", "The surface stress is rough: in our test on one face of a metal, it went from 0.8 to 1.9 N/m with the mesh and the thickness.", "The cut breaks 22.7 Ru–P (2.35 to 2.46 Å) and 11.4 Ru–Ru (2.99 Å) bonds per nm², besides 11.4 P–P (2.76 Å) contacts, for the two new faces together.", "The slab is bare and stoichiometric. A learned potential (PET-OMat) chose its cut and starting positions, from which r²SCAN relaxed it. A reconstruction may have been missed, and no other thickness was tried."], "caution": "The crystal's structure or ground state is in some doubt; see the notes after the results.", "structure": {"cell": {"a": 5.527, "b": 3.187, "c": 6.121}, "sites": [["Ru", "4c", 0.0109, 0.25, 0.2068], ["P", "4c", 0.3101, 0.25, 0.9338]], "relaxed_in": "r²SCAN", "starting_structure": "a calculated one from the Materials Project", "slab": {"atoms": 16, "thickness_A": 12.2, "surface_cell": {"a": 3.19, "b": 5.53, "gamma": 90.0}}}, "values": {"surface_energy_J_per_m2": 1.89, "work_function_eV": 5.23, "tensile_surface_stress_averaged_over_directions_N_per_m": 2.4, "outer_atoms_move_out_from_slab_middle_A": {"P": -0.06}}, "ground_state": {"method": "r²SCAN", "program": "dft", "energy_above_hull_meV_per_atom": 0, "magnetic_order": "antiferromagnetic"}, "notes_on_the_results": {"notes": ["The remaining notes are on the crystal's structure and ground state.", "DFT often gives a metal weak moments that the real one lacks, so this one's may not be real."]}, "run_times": {"this_property": ["The learned potential PET-OMat, first guess at the structure, which DFT may not use (8 atoms): 10 s on 4 vCPUs (AMD EPYC).", "The learned potential PET-OMat, screening and relaxations of candidate slabs, 3 runs (at most 96 atoms): from 29 s (1 face) to 2.5 min (13 faces) on 16 vCPUs (Intel Xeon), summing to 3.5 min.", "r²SCAN relaxation in a fixed cell, 4 runs (spin-polarised, cell with vacuum): from 57 s (16 atoms, 84 k-points, 6 steps) to 2.8 min (32 atoms, 42 k-points, 7 steps) on 16 vCPUs (AMD EPYC), summing to 8.4 min.", "r²SCAN single point, 7 runs: from 12 s (8 atoms, 1,840 k-points) to 90 s (24 atoms, 119 k-points, spin-polarised, cell with vacuum) on 16 vCPUs (AMD EPYC), summing to 5.8 min.", "Together these used 4.8 vCPU-hours.", "These runs were for 3 cuts of its faces together."]}}